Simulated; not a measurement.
{"formula": "CuFeF6", "space_group": "R-3", "property": "relaxed structure and formation energy", "method": {"name": "r²SCAN+U (U = 2.5 eV on Fe)", "program": "dft", "known_error": "On oxides and halides with a U in our tests, it missed measured formation enthalpies by 0.03 eV per atom and volumes by 1% on average. Its competing phases and elements may have used one too. Put on one zero, their energies agreed within 0.13 meV per atom in nine of ten, but about one magnetic run in fifty ended in another state."}, "notes": ["A learned potential took the relaxation's first steps, and DFT finished it. No distortion of lower symmetry was looked for, except any that an order of spins or orbitals brings, so the crystal may be unstable against one.", "The hull is built from a list of measured and predicted phases of these elements, in the same method. Most of those were relaxed by a learned potential and then loosely by DFT, which in a few left the potential's cell as it was.", "The energies of the metals with a U, and of O₂, F₂ and Cl₂, each have a shift that is fitted to measured formation enthalpies.", "In our tests on fluorides of Cr and Co, the method favoured the metal's higher valence by about 0.2 eV per metal atom, which bears on the energy above the hull.", "The formation energy is relative to fcc Cu, Fe's fitted energy and F₂'s fitted energy.", "r²SCAN+U can choose the wrong magnetic order, or give one to a crystal that really has none."], "caution": "Some of these results are doubtful; see the notes after them.", "structure": {"cell": {"a": 4.998, "c": 13.205}, "sites": [["Cu", "3a", 0, 0, 0], ["Fe", "3b", 0, 0, 0.5], ["F", "18f", 0.0036, 0.3873, 0.7494]], "relaxed_in": "r²SCAN+U (U = 2.5 eV on Fe)", "before_relaxation": {"source": "a calculated one from the Alexandria database", "space_group": "R-3", "cell": {"a": 4.992, "c": 13.433}, "sites": [["Cu", "3a", 0, 0, 0], ["Fe", "3b", 0, 0, 0.5], ["F", "18f", 0.0049, 0.3662, 0.7497]]}}, "values": {"formation_energy_eV_per_atom": -2.162, "energy_above_hull_meV_per_atom": 0, "band_gap_eV": 1.75, "gap_is_direct": false, "least_direct_gap_eV": 1.86, "density_g_per_cm3": 4.07, "volume_Å3_per_atom": 11.9, "magnetic_order": "ferrimagnetic", "kind_of_order_is_decided_in_this_method": true, "net_moment_μB_per_formula_unit": 3.0, "dimensions_of_bonding": 3, "is_polar": false, "nearest_neighbours_Å": {"Cu–F": 1.89, "Fe–F": 1.92}, "neighbours": {"Cu": "6 F at 1.89 Å [CuF₆ octahedron]", "Fe": "6 F at 1.92 Å [FeF₆ octahedron]", "F": "1 Cu at 1.89 Å and 1 Fe at 1.92 Å (Cu–F–Fe 145°)"}, "shortest_distances_of_other_pairs_Å": {"Cu–Fe": 3.63}, "lowest_mixture_of_other_formulas": [{"formula": "CuF3", "space_group": "R-3c", "share_of_atoms": 0.5, "formation_energy_eV_per_atom": -1.678, "structure_is_from": "our own calculations"}, {"formula": "FeF3", "space_group": "R-3c", "share_of_atoms": 0.5, "formation_energy_eV_per_atom": -2.638, "structure_is_from": "the Materials Project"}], "energy_above_that_mixture_meV_per_atom": -4}, "notes_on_the_results": {"notes": ["Through its 6 F, Cu shares corners with 6 Fe. Through its 6 F, Fe shares corners with 6 Cu.", "Another structure of this formula, one from our own calculations in space group R32, lies 3 meV per atom above the crystal, which counts as a tie, and has nearly the same volume.", "The relaxed crystal is itself among the listed phases, one from our own calculations.", "Occupations of the d shells' natural orbitals, out of 1 for each spin, with U = 2.5 eV on Fe: Fe, majority 0.99 × 3, 0.97 × 2 and minority 0.21 × 2, 0.09, 0.08 × 2.", "The band gap is indirect, from the zone-boundary point k = (0.5, 0, 0.5) to a point near k = (0.38, −0.37, 0.83). Both edges of the gap belong to the majority spin. The least direct gap within one spin lies at the zone-boundary point k = (0.5, 0, 0.5). Here k is in the reciprocal axes of the conventional cell.", "The crystal has moments on Cu, which has no U, and in our tests on such compounds the gap in r²SCAN+U was typically a third of HSE06's."]}, "run_times": {"relaxation_and_ground_state": ["The learned potential PET-OMat, first guess at the structure, which DFT may not use (8 atoms): 8 s on 4 vCPUs (AMD EPYC).", "r²SCAN+U single point, 9 runs: from 7 s (8 atoms, 6×6×6 k-mesh, light settings) to 18 s (8 atoms, 8×8×8 k-mesh, spin-polarised) on 4 vCPUs (AMD EPYC), summing to 1.7 min.", "r²SCAN+U single point, 3 runs (16 atoms, 108 k-points, spin-polarised, light settings): 10 to 14 s each on 16 vCPUs (AMD EPYC), summing to 36 s.", "r²SCAN+U relaxation (8 atoms, 6×6×6 k-mesh, spin-polarised, 7 steps): 11 s on 16 vCPUs (AMD EPYC).", "r²SCAN+U relaxation (8 atoms, 100 k-points, spin-polarised, 7 steps): 14 s on 4 vCPUs (AMD EPYC).", "r²SCAN+U single point with band energies, 2 runs (8 atoms, 432 k-points, spin-polarised): 7 s (bands at 42 k-points) and 9 s (bands at 147 k-points) on 16 vCPUs (AMD EPYC).", "r²SCAN+U single point with band energies (8 atoms, 432 k-points, bands at 15 k-points, spin-polarised): 12 s on 4 vCPUs (AMD EPYC).", "Together these used 26 vCPU-minutes."]}}